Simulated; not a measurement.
{"formula": "MoNiB", "space_group": "P2_1/m", "property": "plasma frequency and Fermi velocity", "method": {"name": "r²SCAN", "program": "The DFT code and BoltzTraP2 26.3.1", "known_error": "In our tests on 28 metals, its plasma frequencies missed the measured ones by 13% in the median and were mostly too high, most of all in the magnets Fe and FeSn, at 1.7 and 2.6 times the measured."}, "notes": ["BoltzTraP2 interpolated the bands from 2289 irreducible k-points. The sums over the Fermi surface are at 300 K, without spin–orbit coupling. The plasma frequency is Drude's, unscreened. All electrons are taken to have one mean free path λ, which isn't calculated. Correlations that make electrons heavier are left out."], "caution": "The crystal's structure or ground state is in some doubt; see the notes after the results.", "values": {"plasma_frequency_eV": 2.25, "rms_fermi_velocity_1e5_m_per_s": 1.83, "resistivity_times_mean_free_path_1e-16_ohm_m2": 19.2, "lowest_plasma_frequency_eV": 2.03, "highest_plasma_frequency_eV": 2.36, "resistivity_times_mean_free_path_along_best_axis_1e-16_ohm_m2": 17.3, "resistivity_times_mean_free_path_along_worst_axis_1e-16_ohm_m2": 24.0}, "structure": {"cell": {"a": 5.749, "b": 3.242, "c": 9.882, "beta": 90.23}, "sites": [["Mo", "2e", 0.0286, 0.25, 0.2118], ["Mo", "2e", 0.5299, 0.25, 0.1155], ["Mo", "2e", 0.6442, 0.25, 0.4223], ["Ni", "2e", 0.0075, 0.25, 0.5867], ["Ni", "2e", 0.1484, 0.25, 0.962], ["Ni", "2e", 0.6346, 0.25, 0.7003], ["B", "2e", 0.2302, 0.25, 0.4141], ["B", "2e", 0.2681, 0.25, 0.7483], ["B", "2e", 0.7683, 0.25, 0.911]], "relaxed_in": "r²SCAN", "starting_structure": "a calculated one from the Alexandria database"}, "ground_state": {"method": "r²SCAN", "program": "dft", "energy_above_hull_meV_per_atom": 54, "magnetic_order": "none"}, "notes_on_the_results": {"notes": ["The plasma frequency is 2.36 eV at 22° from a, 2.34 along b and 2.03 at 8° from [101], with a root mean square of 2.25. On their own k-mesh, these sums have 0.59 states per eV and atom at the Fermi level.", "The resistivity times λ is 17.3 × 10⁻¹⁶ Ω m² at 19° from a, 17.5 along b and 24.0 at 19° from the normal to the ab plane, with a harmonic mean of 19.2.", "The remaining notes are on the crystal's structure and ground state.", "Another structure of this formula, one built by analogy with a form of MoCoB, in space group Pnma, lies 39 meV per atom below the crystal."]}, "run_times": {"this_property": ["r²SCAN single point with band energies, 9 runs (18 atoms, 240 k-points): from 16 s (bands at 114 k-points) to 57 s (bands at 763 k-points) on 16 vCPUs (Intel Xeon), summing to 6.0 min.", "BoltzTraP2, band interpolation and Boltzmann transport, 4 runs (18 atoms, 8 bands): from 3 s (114 irreducible k-points) to 22 s (2,289 irreducible k-points) on 4 vCPUs (Intel Xeon), summing to 33 s.", "Together these used 99 vCPU-minutes."]}}